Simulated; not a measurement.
{"formula": "K2NiZr2F12·6H2O", "space_group": "P2_1/c", "property": "band gap", "method": {"name": "HSE06, without phonons or spin–orbit coupling", "program": "dft", "known_error": "In our tests on 44 magnetic insulators of 3d metals, HSE06 missed the measured gap, mostly an edge of absorption, by 0.7 eV on average, and was usually too wide."}, "notes": ["The least direct gap is taken within one spin.", "Excitations within a partly filled d shell can absorb light far below this gap.", "Coordinates of k are in the reciprocal axes of the conventional cell.", "The remaining notes are on the crystal's structure and ground state.", "r²SCAN+U can choose the wrong magnetic order, or give one to a crystal that really has none."], "caution": "The crystal's structure or ground state is in some doubt; see the notes after the results.", "values": {"band_gap_eV": 6.53, "gap_type": "between opposite spins", "valence_top_at": "Γ", "conduction_bottom_at": "zone-boundary point k = (0.5, 0, 0)", "least_direct_gap_eV": 6.57, "least_direct_gap_at": "zone-boundary point k = (0.5, 0, 0)", "sizes_of_the_largest_moments_within_atomic_spheres_μB": {"Ni": 1.75}}, "structure": {"cell": {"a": 6.549, "b": 9.956, "c": 12.871, "beta": 113.65}, "sites": [["K", "4e", 0.3805, 0.2202, 0.4154], ["Ni", "2a", 0, 0, 0], ["Zr", "4e", 0.1879, 0.0147, 0.6479], ["O", "4e", 0.0841, 0.6172, 0.644], ["O", "4e", 0.1827, 0.6262, 0.4402], ["O", "4e", 0.2829, 0.1152, 0.0717], ["H", "4e", 0.0818, 0.6938, 0.3907], ["H", "4e", 0.1147, 0.5695, 0.7148], ["H", "4e", 0.1916, 0.6906, 0.66], ["H", "4e", 0.2375, 0.5734, 0.3926], ["H", "4e", 0.2672, 0.1814, 0.1242], ["H", "4e", 0.4141, 0.0613, 0.1167], ["F", "4e", 0.0324, 0.6166, 0.0054], ["F", "4e", 0.0782, 0.0328, 0.3176], ["F", "4e", 0.1568, 0.2126, 0.6901], ["F", "4e", 0.3489, 0.665, 0.1936], ["F", "4e", 0.3589, 0.0277, 0.8238], ["F", "4e", 0.4278, 0.0699, 0.6002]], "relaxed_in": "r²SCAN+U (U = 2.4 eV on Ni)", "starting_structure": "a measured one from the Crystallography Open Database"}, "ground_state": {"method": "r²SCAN+U", "program": "dft", "energy_above_hull_meV_per_atom": 0, "band_gap_eV": 5.16, "magnetic_order": "ferromagnetic", "kind_of_order_is_decided_in_this_method": false}, "notes_on_the_results": {"notes": ["The valence top is in the majority spin, and the conduction bottom in the other.", "The remaining notes are on the crystal's structure and ground state.", "The magnetic order is undecided, since the lowest states are too close to rank with confidence."]}, "run_times": {"this_property": ["HSE06 single point with band energies (70 atoms, 12 k-points, bands at 6 k-points, spin-polarised): 82 s on 32 vCPUs (AMD EPYC)."]}}